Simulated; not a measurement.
{"formula": "VCu2Zn3", "space_group": "P4/mmm", "property": "optical response and colour of a metal", "method": {"name": "r²SCAN", "program": "dft", "known_error": "In our tests on 21 metals, its reflectance near 633 nm missed the measured one by 4 percentage points in the median, but by 19 to 28 in copper, TiN and AuAl₂, and in an earlier test by 38 in VN."}, "notes": ["The spectrum is that of independent particles, without local fields or spin–orbit coupling. The free electrons' damping isn't calculated, but taken as 0.1 eV. The transitions between bands are smeared by 0.1 eV, and their lifetimes, which would smooth peaks and dips, are left out.", "A reflectance is a flat surface's at normal incidence, and the colour is that of its mirror reflection in daylight. They and ε are means over polarisations. The film is free-standing and has that mean ε, and the sunlight is AM1.5G. The sphere is far smaller than the wavelength, and a value for a range is a mean over photon energy.", "r²SCAN puts the filled d bands of Cu too high, so any transitions from them begin too low, in a true metal by some tenths of an eV. These are the figures of the magnetic order that is given, and can change much with that order. The plasma energy and colour can be far off if the moments are false.", "The lowest plasmon is taken as the first energy at which ε₁ rises through zero with an ε₂ under 2, or under 5 if that zero is sharp. The strongest peak of energy loss can lie far higher. Over 8 eV ε₁ often grazes zero, so the plasmon can be many eV wide, and another zero could have counted. Its energy hasn't been tested against measurement."], "caution": "The crystal's structure or ground state is in some doubt; see the notes after the results.", "structure": {"cell": {"a": 2.675, "c": 10.84}, "sites": [["V", "1a", 0, 0, 0], ["Cu", "2g", 0, 0, 0.3414], ["Zn", "1d", 0.5, 0.5, 0.5], ["Zn", "2h", 0.5, 0.5, 0.181]], "relaxed_in": "r²SCAN", "starting_structure": "a calculated one from the Alexandria database"}, "values": {"unscreened_plasma_energy_of_free_electrons_eV": 5.21, "least_unscreened_plasma_energy_over_polarisations_eV": 3.27, "polarisation_of_plasmon_and_onset": "across c", "lowest_plasmon_eV": 14.27, "interband_onset_eV": null, "reflectance_percent": {"450 nm": 59, "550 nm": 62, "633 nm": 62, "650 nm": 62}, "permittivity_at_633_nm": {"ε1": -6.3, "ε2": 26}, "interband_ε2": {"0.5 eV": 58, "0.75 eV": 40, "1 eV": 34, "1.25 eV": 32, "1.5 eV": 34, "2 eV": 25, "3 eV": 15, "5 eV": 7.0}, "plasmonic_quality_−ε1/ε2_at_633_nm": 0.24, "colour_CIELAB": {"L*": 83, "a*": -1, "b*": 3, "C*": 3}, "sunlight_absorbed_by_an_opaque_piece_percent": 35, "daylight_through_a_10_nm_film_percent": 19, "width_of_hyperbolic_range_eV": 0.0, "absorption_of_a_small_sphere_in_water_um2_per_um3": {"400 to 700 nm": 14, "700 to 1350 nm": 4.8}, "mean_interband_ε2_from_800_to_2500_nm": 37}, "ground_state": {"method": "r²SCAN", "program": "dft", "energy_above_hull_meV_per_atom": 0, "magnetic_order": "antiferromagnetic"}, "notes_on_the_results": {"notes": ["The free electrons' plasma energy is 5.21 eV (6.0 across c and 3.3 along c). The plasmon is given for light polarised across c, where the crystal conducts best. That polarisation's ε₁ first rises through zero at 1.71 eV, but with an ε₂ of 19 that is too damped to count as a plasmon. The lowest zero that is sharp, or has little loss, is the plasmon at 14.27 eV.", "For light polarised across c, the ε₂ of the transitions between bands is already over 1 at 0.3 eV, the lowest energy that is looked at, so no onset is given. A clear window, in which it stays under 1 just above the plasmon, is looked for only where the plasmon lies under 5 eV.", "At 633 nm, by axis, ε is −1.4 + 25i across c and −16 + 28i along c. Depending on the polarisation, it reflects 58% across c and 71% along c, a contrast of 13 points.", "The absorption of a small sphere of it in water has no strong, clear peak between 0.5 and 5 eV, but rises to 75 μm² per μm³ by 5 eV. The sphere's plasmon needs ε₁ near −3.5 and a small ε₂.", "From 0.75 eV to 1.42 eV, ε₁ is negative for one polarisation and positive for another, and that is the widest of several such stretches. But to count as hyperbolic it has to be larger in size than ε₂ in both, and no such range is 0.05 eV wide. Within that stretch it comes nearest at 1.16 eV, where ε is −16 + 22i across c and 14 + 50i along c.", "The remaining notes are on the crystal's structure and ground state.", "Only some starts reach its moments, and DFT often gives such a metal moments that the real one lacks, so this one's may not be real."]}, "run_times": {"this_property": ["r²SCAN single point with independent-particle optics (12 atoms, 588 k-points, 147-point k-mesh for the optics, 150 bands, k·p interpolation between the k-points, spin-polarised): 43 s on 16 vCPUs (AMD EPYC)."]}}